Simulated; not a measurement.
{"formula": "Cu2Nb8O21", "space_group": "C2/m", "property": "pair of antisites", "of": {"defect": "Cu and Nb on each other's sites", "ends_as": "another defect, in which an exchanged atom lies far from the site that it was given", "charge": 0}, "method": {"name": "r²SCAN supercell, relaxed in a fixed cell", "program": "dft", "known_error": "It wasn't checked against measurement; in seven tests a larger cell changed it by up to 0.34 eV, and may change it by more where the two atoms aren't neighbours or leave their sites."}, "notes": ["Two nearby atoms of unlike elements, from among Cu and Nb, were exchanged in a supercell of 93 atoms that repeats every 10.2 Å, and all atoms were relaxed in the fixed cell.", "Only the neutral defect was calculated, though in a crystal with a gap a charged one may cost less.", "An element's sites are numbered in the order in which the structure lists them.", "The remaining notes are on the crystal's structure and ground state.", "r²SCAN binds monovalent Cu in oxides too weakly against divalent Cu and the metal, by about 0.1 eV for each Cu atom in our test against measurement. So it makes Cu₂O unstable against CuO and Cu, though the real one is stable.", "r²SCAN puts Cu's and Ag's filled d levels too high, so such a compound's gap is typically 0.8 to 1.5 eV too narrow, and can close."], "caution": "Some of these results are doubtful; see the notes after them.", "values": {"energy_to_exchange_two_nearby_atoms_eV": 2.68}, "structure": {"cell": {"a": 10.575, "b": 6.433, "c": 10.192, "beta": 100.25}, "sites": [["Cu", "4g", 0, 0.2497, 0], ["Nb", "4i", 0.0015, 0, 0.6857], ["Nb", "4i", 0.2445, 0, 0.9353], ["Nb", "4i", 0.3008, 0, 0.2725], ["Nb", "4i", 0.3797, 0, 0.666], ["O", "2c", 0, 0, 0.5], ["O", "4i", 0.0508, 0, 0.8899], ["O", "4i", 0.2028, 0, 0.7248], ["O", "4i", 0.3368, 0, 0.4898], ["O", "4i", 0.4119, 0, 0.8909], ["O", "8j", 0.046, 0.3144, 0.688], ["O", "8j", 0.1579, 0.1838, 0.3129], ["O", "8j", 0.2297, 0.3197, 0.8927]], "relaxed_in": "r²SCAN", "starting_structure": "a measured one from the Crystallography Open Database"}, "ground_state": {"method": "r²SCAN", "program": "dft", "energy_above_hull_meV_per_atom": 12, "magnetic_order": "none"}, "notes_on_the_results": {"notes": ["The cheapest pair is Cu–Nb2 (3.11 Å), whose exchange takes 2.68 eV.", "The exchanged Cu ends 1.1 Å from the site that it was given, so the energy is that of what the swap turns into, and not of a plain pair of antisites. The distances that shorten by 0.4 Å or more, to under 3.6 Å, are 2 Nb–O from 2.89 to 2.04 Å, 1 Cu–Cu from 3.21 to 2.45 Å, 1 Cu–Cu from 3.21 to 2.58 Å, 1 Cu–Nb from 3.47 to 3.06 Å, 1 Cu–O from 2.91 to 2.12 Å, 1 Cu–Nb from 4.16 to 3.54 Å and 12 more, which may include new bonds. Besides, 2 Cu and 1 O move by 0.6 to 1.1 Å.", "The crystal's gap in r²SCAN is 1.04 eV, and the swap leaves no level deep in it, and no free electrons or holes.", "A learned potential (PET-OMat) gave DFT its first guesses, and found no other low minimum by pushing the atoms around this pair, leaving aside any in which it goes back. Also relaxed: Cu–Nb2 (3.21 Å), 0.43 eV higher. Further pairs were relaxed only with that potential, which puts Cu–Nb1 (3.59 Å), Cu–Nb3 (4.10 Å), Cu–Nb3 (4.16 Å) and Cu–Nb4 (3.78 Å) higher, though it can misrank them."]}, "run_times": {"this_property": ["The learned potential PET-OMat, relaxations of a supercell with an antisite pair (93 atoms, 6 defect positions): 2.1 min on 16 vCPUs (AMD EPYC).", "r²SCAN relaxation in a fixed cell, 3 runs (93 atoms, 6 k-points): from 44 s (6 steps) to 1.8 min (13 steps) on 16 vCPUs (AMD EPYC), summing to 4.0 min.", "r²SCAN single point, 5 runs (93 atoms): from 50 s (6 k-points, spin-polarised) to 63 s (16 k-points) on 16 vCPUs (AMD EPYC), summing to 4.5 min.", "r²SCAN single point, 2 runs (31 atoms): 12 s (18 k-points) and 21 s (48 k-points) on 4 vCPUs (AMD EPYC).", "Together these used 2.9 vCPU-hours.", "Its runs, timed or not, include those on the perfect crystal."]}}